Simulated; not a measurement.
{"formula": "Ba7Al4Sb9", "space_group": "Pmmn", "property": "surface energy and work function", "of": {"face": "(0 0 1)", "termination": "Sb, with Ba at 0.88 Å, Ba2Sb4 at 1.84 Å, 2 Al at 1.93 Å and 2 Al at 3.37 Å beneath it as cut"}, "method": {"name": "r²SCAN+rVV10 on a slab", "program": "dft", "known_error": "In our r²SCAN tests, work functions were 0.2 eV too low on average and up to 0.7 (37 faces of 16 crystals), and five elements' mean surface energies within 21% of measurement; compounds' are untested."}, "notes": ["The surface stress is rough: in our test on one face of a metal, it went from 0.8 to 1.9 N/m with the mesh and the thickness.", "The cut isn't flat, but goes round some atoms.", "The cut breaks 15.2 Ba–Sb (3.31 to 3.85 Å) and 2.0 Ba–Al (3.62 Å) bonds per nm², for the two new faces together.", "The slab is bare and stoichiometric. A learned potential (PET-OMat) chose its cut and starting positions, from which r²SCAN+rVV10 relaxed it, with its middle held. A reconstruction may have been missed, and no other thickness was tried.", "The values leave out spin–orbit coupling."], "caution": "Some of these results are doubtful; see the notes after them.", "structure": {"origin_choice": 2, "cell": {"a": 10.854, "b": 18.137, "c": 7.178}, "sites": [["Ba", "2a", 0.25, 0.25, 0.0885], ["Ba", "4e", 0.25, 0.5366, 0.0441], ["Ba", "8g", 0.0233, 0.6257, 0.5475], ["Al", "4e", 0.25, 0.123, 0.7412], ["Al", "4f", 0.5728, 0.25, 0.9409], ["Sb", "2a", 0.25, 0.25, 0.5494], ["Sb", "2b", 0.25, 0.75, 0.3298], ["Sb", "2b", 0.25, 0.75, 0.7894], ["Sb", "4e", 0.25, 0.0085, 0.5193], ["Sb", "8g", 0.0411, 0.1187, 0.9531]], "relaxed_in": "r²SCAN+rVV10", "starting_structure": "a calculated one from the Materials Project", "slab": {"atoms": 80, "thickness_A": 14.4, "surface_cell": {"a": 10.85, "b": 18.14, "gamma": 90.0}}}, "values": {"surface_energy_J_per_m2": 0.56, "work_function_eV": null, "tensile_surface_stress_averaged_over_directions_N_per_m": 0.0, "outer_atoms_move_out_from_slab_middle_A": {"Sb": -0.51}}, "ground_state": {"method": "r²SCAN+rVV10", "program": "dft", "energy_above_hull_meV_per_atom": 0, "magnetic_order": "none"}, "notes_on_the_results": {"notes": ["The crystal has next to no gap, but the slab has one of 0.76 eV, and its Fermi level is taken at the middle of that. So its levels are unreliable, and aren't given as values."]}, "run_times": {"this_property": ["The learned potential PET-OMat, first guess at the structure, which DFT may not use (40 atoms): 6 s on 4 vCPUs (AMD EPYC).", "The learned potential PET-OMat, screening and relaxations of candidate slabs, 4 runs: from 53 s (at most 112 atoms, 1 face) to 7.4 min (at most 112 atoms, 11 faces) on 16 vCPUs, summing to 11 min.", "r²SCAN+rVV10 relaxation in a fixed cell, 5 runs (cell with vacuum): from 1.9 min (40 atoms, 24 k-points, 5 steps) to 7.7 min (80 atoms, 12 k-points, 5 steps) on 16 vCPUs (Intel Xeon), summing to 28 min.", "r²SCAN+rVV10 single point, 8 runs: from 70 s (40 atoms, 150 k-points) to 7.8 min (80 atoms, 24 k-points, cell with vacuum) on 16 vCPUs (Intel Xeon), summing to 29 min.", "r²SCAN+rVV10 single point with band energies (80 atoms, 15 k-points, bands at 9 k-points, cell with vacuum): 4.3 min on 16 vCPUs (Intel Xeon).", "Together these used 19 vCPU-hours.", "These runs were for 5 cuts of its faces together."]}}